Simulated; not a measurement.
{"formula": "ZnSnP2", "space_group": "I-42d", "property": "the elastic constants, and the bulk, shear and Young's moduli", "method": {"name": "small strains, starting from the crystal as relaxed in rVV10", "program": "VASP 6.6.1", "run_in": "rVV10", "as_run": ["VASP strained the relaxed crystal, in rVV10."], "in_general": "The cell is strained slightly along each independent direction, its atoms are relaxed, and the elastic constants are read from the stresses, in the ground state's own method and magnetic order. The moduli are Hill's means for a dense polycrystal at 0 K. They say how a perfect crystal gives at first, and nothing of when it yields or breaks. Our DFT code, VASP or ABINIT gives the forces and stresses, and our own scripts fit the constants to them. Outside our DFT code they also relax the atoms, and they correct VASP's stress for its cutoff."}, "notes": ["VASP strained the relaxed crystal, in rVV10."], "structure": {"cell": {"a": 5.724, "c": 11.486}, "sites": [["Zn", "4a", 0, 0, 0], ["Sn", "4b", 0, 0, 0.5], ["P", "8d", 0.2269, 0.25, 0.125]], "relaxed_in": "rVV10", "starting_structure": "a calculated one from the Materials Project"}, "values": {"bulk_modulus_in_GPa": 64, "shear_modulus_in_GPa": 38, "Young's_modulus_in_GPa": 95}, "notes_on_the_results": {"notes": ["Elastic constants in GPa (atoms relaxed under strains of about 1%, x along a and y in the plane of a and b): C₁₁ = 97.5, C₁₂ = 48.0, C₁₃ = 47.5, C₃₃ = 99.1, C₄₄ = 49.5, C₆₆ = 49.5.", "A polycrystal, by Hill's mean: bulk modulus 64.4 GPa, shear modulus 37.7 GPa, Young's modulus 94.7 GPa, Poisson's ratio 0.26."]}, "run_times": {"this_calculation": ["The learned potential PET-OMat, finite-difference Hessian to precondition DFT's relaxation, 4 runs (8 atoms): 10 to 12 s each on 4 vCPUs (AMD EPYC), summing to 45 s.", "VASP, rVV10 relaxation in a fixed cell for the elastic constants, 4 runs (8 atoms, 12×12×12 k-mesh): from 7.3 min (3 steps) to 22 min (2 steps) on 16 vCPUs (AMD EPYC), summing to 59 min.", "Together these used 16 vCPU-hours."]}}